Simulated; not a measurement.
{"formula": "AgAuSn2", "space_group": "R3m", "property": "plasma frequency and Fermi velocity", "method": {"name": "r²SCAN", "program": "The DFT code and BoltzTraP2 26.3.1", "known_error": "In our tests on 28 metals, its plasma frequencies missed the measured ones by 13% in the median and were mostly too high, most of all in the magnets Fe and FeSn, at 1.7 and 2.6 times the measured."}, "notes": ["BoltzTraP2 interpolated the bands from 264 irreducible k-points. The sums over the Fermi surface are at 300 K, without spin–orbit coupling. The plasma frequency is Drude's, unscreened. All electrons are taken to have one mean free path λ, which isn't calculated. Correlations that make electrons heavier are left out.", "The remaining notes are on the crystal's structure and ground state.", "r²SCAN puts grey tin, the reference for Sn, about 0.1 eV per atom too far below white tin, the metal (against the real difference in Mehl et al., arXiv:2010.07168). So a metal's formation energy can be about 0.1 eV too high for each Sn atom, as our fit to measured intermetallics also finds, with a wide scatter. That changes its energy above the hull only where elemental Sn is a competing phase."], "values": {"plasma_frequency_eV": 6.99, "rms_fermi_velocity_1e5_m_per_s": 11.1, "resistivity_times_mean_free_path_1e-16_ohm_m2": 11.5, "lowest_plasma_frequency_eV": 6.86, "highest_plasma_frequency_eV": 7.25, "resistivity_times_mean_free_path_along_best_axis_1e-16_ohm_m2": 10.7, "resistivity_times_mean_free_path_along_worst_axis_1e-16_ohm_m2": 12.0}, "structure": {"cell": {"a": 4.381, "c": 17.041}, "sites": [["Ag", "3a", 0, 0, 0], ["Au", "3a", 0, 0, 0.1702], ["Sn", "3a", 0, 0, 0.5775], ["Sn", "3a", 0, 0, 0.7633]], "relaxed_in": "r²SCAN", "starting_structure": "a calculated one from the Alexandria database"}, "ground_state": {"method": "r²SCAN", "program": "dft", "energy_above_hull_meV_per_atom": 114, "magnetic_order": "none"}, "notes_on_the_results": {"notes": ["The plasma frequency is 6.86 eV in the ab plane and 7.25 along c, with a root mean square of 6.99. On their own k-mesh, these sums have 0.36 states per eV and atom at the Fermi level.", "The resistivity times λ is 12.0 × 10⁻¹⁶ Ω m² in the ab plane and 10.7 along c, with a harmonic mean of 11.5."]}, "run_times": {"this_property": ["r²SCAN single point with band energies, 3 runs (4 atoms, 500 k-points): from 14 s (bands at 98 k-points) to 35 s (bands at 320 k-points) on 4 vCPUs (Intel Xeon), summing to 67 s.", "BoltzTraP2, band interpolation and Boltzmann transport, 2 runs (4 atoms, 5 bands): 8 s (98 irreducible k-points) and 8 s (264 irreducible k-points) on 4 vCPUs (AMD EPYC).", "Together these used 5.5 vCPU-minutes."]}}